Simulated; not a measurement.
{"formula": "Cd2SnSiP4", "space_group": "I-4", "property": "effective masses", "method": {"name": "r²SCAN without spin–orbit coupling or phonons, as the bare bands' conductivity masses, averaged over each edge's carriers at 300 K", "program": "The DFT code and BoltzTraP2 26.3.1", "known_error": "In our tests against HSE06 with spin–orbit coupling, r²SCAN's mean masses were 8% off for the electrons of 12 semiconductors and 13% off for the holes of nine, which were mostly too light."}, "notes": ["A carrier's mass is the harmonic mean over directions.", "The distance to the next band is the least at one k-point, among the states within 0.1 eV of the edge.", "The remaining notes are on the crystal's structure and ground state.", "The gap in r²SCAN is typically 20 to 30% too narrow, by our tests."], "structure": {"cell": {"a": 5.811, "c": 11.048}, "sites": [["Cd", "2a", 0, 0, 0], ["Cd", "2c", 0, 0.5, 0.25], ["Sn", "2b", 0, 0, 0.5], ["Si", "2d", 0, 0.5, 0.75], ["P", "8g", 0.2229, 0.2711, 0.6338]], "relaxed_in": "r²SCAN", "starting_structure": "a calculated one, made by putting other elements into a structure from the Materials Project or the Crystallography Open Database and relaxing it with the learned potential PET-OMat"}, "values": {"electron_mass_mₑ": 0.17, "electron_masses_by_direction_mₑ": {"in the ab plane": 0.15, "along c": 0.22}, "electron_density_of_states_mass_mₑ": 0.16, "effective_density_of_conduction_states_at_300_K_per_cm3": 1.6e+18, "conduction_bottom_at": "Γ", "distance_to_the_next_conduction_band_eV": 0.24, "hole_mass_mₑ": 0.58, "hole_masses_by_direction_mₑ": {"in the ab plane": 0.63, "along c": 0.51}, "hole_density_of_states_mass_mₑ": 1.1, "effective_density_of_valence_states_at_300_K_per_cm3": 2.8e+19, "valence_top_at": "Γ", "distance_to_the_next_valence_band_eV": 0.04}, "ground_state": {"method": "r²SCAN", "program": "dft", "energy_above_hull_meV_per_atom": 4, "magnetic_order": "none"}, "run_times": {"this_property": ["r²SCAN single point with band energies (8 atoms, 4×4×4 k-mesh, bands at 48 k-points): 14 s on 4 vCPUs (AMD EPYC).", "r²SCAN single point with band energies, 5 runs (8 atoms, 4×4×4 k-mesh): from 10 s (bands at 320 k-points) to 20 s (bands at 282 k-points) on 16 vCPUs, summing to 76 s.", "BoltzTraP2, band interpolation and Boltzmann transport (8 atoms, 5 bands, 824 irreducible k-points): 37 s on 4 vCPUs (AMD EPYC).", "Together these used 24 vCPU-minutes."]}}